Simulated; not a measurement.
{"formula": "Ti6MnSn2", "space_group": "P-62m", "property": "magnetocrystalline anisotropy and orbital moments", "method": {"name": "r²SCAN with spin–orbit coupling, in the projected form, by second variation, summed by tetrahedra, without the spins' canting", "program": "dft", "known_error": "On 20 ferromagnetic metals in our tests, given their measured structures and orders, it had the measured easy direction for 16 and the anisotropy constant within a factor of two for 10, but another order can reverse its sign. r²SCAN has no unique form for spins that can tilt. On 60 random magnets with small cells, in the DFT code but with smearing, older PAW data and coarser k-meshes, the spin–orbit part in its multicollinear form, which we trust less, differed from the projected form's by a median of 21%, and had the other sign for 6."}, "notes": ["The anisotropy is for 0 K, and includes the dipolar energy. We haven't tested the orbital moments against measurements.", "The remaining notes are on the crystal's structure and ground state.", "r²SCAN can give a metal moments that are too large, or that the real one lacks, and can choose the wrong order."], "caution": "The crystal's structure or ground state is in some doubt; see the notes after the results.", "structure": {"cell": {"a": 7.591, "c": 3.183}, "sites": [["Ti", "3f", 0.3704, 0, 0], ["Ti", "3g", 0.756, 0, 0.5], ["Mn", "1a", 0, 0, 0], ["Sn", "2d", "1/3", "2/3", 0.5]], "relaxed_in": "r²SCAN", "starting_structure": "a calculated one from the Open Quantum Materials Database"}, "values": {"anisotropy_constant_MJ_per_m3": 0.015, "anisotropy_energy_meV_per_magnetic_atom": 0.005, "easy_axis": "[120]", "hard_axis": "a", "direction_is_clear_of_the_k_point_error": true, "orbital_moments_μB": {"spins along [120]": {"Ti1": -0.013, "Mn": 0.005}, "spins along c": {"Ti1": -0.014, "Mn": 0.008}}}, "ground_state": {"method": "r²SCAN", "program": "dft", "energy_above_hull_meV_per_atom": 51, "magnetic_order": "antiferromagnetic"}, "notes_on_the_results": {"notes": ["In the calculated order, spins are opposed in all of the Mn–Ti1 pairs at 2.81 Å and in all of the Mn–Mn pairs at 3.18 Å. An element's sites are numbered as they come in the structure. The real crystal's pattern can be another.", "Spin–orbit coupling is added to the collinear state by second variation. In r²SCAN the spin moments within atomic spheres are Ti1 ±0.79 and ±0.30; Mn ±1.22 μB. The magnetic atoms are taken to be those of Ti1 and Mn.", "The easiest direction is [120]. Spins along c cost 0.0050 meV per magnetic atom more, and along a, the hardest, 0.0063. The barrier between the first two is K = 0.0151 MJ/m³, to within about 0.0022 from the k-points and how they are summed. The order has less symmetry than the crystal, and this is for the domain whose spins are reversed by the shortest step along [110] and kept by that along a.", "In meV per magnetic atom, the energy along c less that along [120] is made of +0.0035 from spin–orbit coupling in second variation with smearing, +0.0013 from removing the smearing and +0.0001 from the dipolar fields between the atoms (without a sample's shape). Half the change in each element's spin–orbit energy is Ti −0.0047, Mn +0.0068, Sn +0.0013. That splits what two elements cause together equally between them, and would add up to the first part if second order were exact.", "Orbital moments are means over a site's atoms, projected on orthogonalised (Löwdin) atomic orbitals, in second variation, and positive where parallel to the atom's spin.", "The dipolar part is summed over the spin density of the run without spin–orbit coupling. It leaves out each atom's field on itself, taking an atom to be all the points that lie nearest to it. With touching spheres as the atoms, it would be +0.0004 meV per magnetic atom, in place of +0.0001.", "In its projected form, r²SCAN sees the spin density only along the direction that is being tested, so a tilt of the spins away from that direction has no exchange field. Symmetry lets the spins cant when they lie along some of these directions. The projected form leaves out the energy of that canting, which can exceed the whole anisotropy, and reverse its sign.", "The finest k-mesh has 1,080 points. The directions' energies are summed on it by tetrahedra, which have no smearing but converge more slowly with the k-mesh. The density, the spin and orbital moments and the elements' shares have a Gaussian smearing of 0.1 eV. The PAW data and the cutoff, of 528 eV, are the defaults of the DFT code.", "The remaining notes are on the crystal's structure and ground state.", "In its magnetic order, a distortion strains the crystal by up to 0.5% and shifts atoms by up to 0.08 Å, which is averaged out in the structure that is given."]}, "run_times": {"this_property": ["r²SCAN single point (18 atoms, 135 k-points, spin-polarised): 73 s on 8 vCPUs (Intel Xeon).", "NumPy and SciPy, dipolar sum over the spin density: 12 s on 8 vCPUs (Intel Xeon).", "r²SCAN single point with force-theorem magnetic anisotropy, continued from the converged state (18 atoms, 135 k-points, 1,080-point k-mesh for the non-self-consistent bands, spin-polarised): 9.4 min on 8 vCPUs (Intel Xeon).", "Together these used 87 vCPU-minutes."]}}